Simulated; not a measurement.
{"title": "GeH₃C₄H₉(g) → GeH₂C₄H₉* + H*, at the two atoms of one dimer (bare Ge and bare Ge) on Ge(001)-2×1", "sort": "dissociative adsorption", "process": "epitaxy on Ge from the vapour, or its doping, pretreatment or contamination", "equation": "GeH₃C₄H₉(g) → GeH₂C₄H₉* + H*", "surface": "Ge(001)-2×1: rows of dimers, eight to a cell. It is clean. The site is the two atoms of one dimer (Ge and Ge), which are bare. In the equation, * marks a group on the surface.", "molecules": ["isobutylgermane"], "series": [{"series": "dissociative adsorption, as the reaction changes (crystal: Ge; face: (001)-2×1; cover of the other sites: none; at the two atoms of one dimer (bare Ge and bare Ge))", "what_changes": "the reaction", "here": "GeH₃C₄H₉(g) → GeH₂C₄H₉* + H*"}, {"series": "dissociative adsorption, as the crystal changes (reaction: GeH₃C₄H₉(g) → GeH₂C₄H₉* + H*; face: (001)-2×1; cover of the other sites: none; site: the two atoms of one dimer)", "what_changes": "the crystal", "here": "Ge, at the two atoms of one dimer (bare Ge and bare Ge)"}, {"series": "dissociative adsorption, as the face changes (reaction: GeH₃C₄H₉(g) → GeH₂C₄H₉* + H*; crystal: Ge; cover of the other sites: none)", "what_changes": "the face", "here": "(001)-2×1, at the two atoms of one dimer (bare Ge and bare Ge)"}, {"series": "dissociative adsorption, as the cover of the other sites changes (reaction: GeH₃C₄H₉(g) → GeH₂C₄H₉* + H*; crystal: Ge; face: (001)-2×1; at the two atoms of one dimer (bare Ge and bare Ge))", "what_changes": "the cover of the other sites", "here": "none"}, {"series": "dissociative adsorption, as the site changes (reaction: GeH₃C₄H₉(g) → GeH₂C₄H₉* + H*; crystal: Ge; face: (001)-2×1; cover of the other sites: none)", "what_changes": "the site", "here": "at the two atoms of one dimer (bare Ge and bare Ge)"}], "method": {"slab": "The slab has 7 atomic layers, and was built at the bulk's r²SCAN+rVV10 lattice constants. Its lowest two layers are held, as is the underside's ending of H. The top's reconstruction and cover were chosen, and weren't tested against others. For this record DFT relaxed all but the 64 held atoms of the slab's 144 (Ge₁₁₂H₃₂), in a periodic cell of 16.00 by 16.00 Å at 90° (2.56 nm²) that is 27.5 Å high.", "dft": "Plane-wave PAW DFT in our DFT code, with a cutoff of 510 eV (around which the plane waves fade out), the single k-point (0.25, 0.25), Gaussian smearing of 0.02 eV and a dipole correction. Each gas is one molecule in a box, at the same cutoff. Structures were converged on r²SCAN+rVV10's own forces, to 0.03 eV/Å unless a doubt says otherwise, by our optimiser, in which a learned potential only chooses the next point. Each energy is then a single point with a search for lower electronic states, magnetic ones included. The values in HSE06-D3(BJ), rev-vdW-DF2 and RPBE are such single points on r²SCAN+rVV10's structures, and not those methods' own minima or saddles. RPBE has no dispersion term, so can put a state that dispersion binds, as it does a large adsorbed molecule, far too high.", "search": "Paths were searched with the potential PET-MAD (PET-MAD-S 1.6, learned from r²SCAN without spin), with D3(BJ) added. From 2 choices of reacting atoms it relaxed 224 poses with the bonds half made, tried to climb from 40 of them to saddles, and drove the bonds from 36 other starts, and found 14 paths, repeats included. Some of those tries were on this slab with its other bare atoms of group IV capped by H, since the potential can let them catch the fragments. A saddle from there was only a first guess on the bare slab. 3 of the lowest paths were then tried in DFT. The record gives one that runs downhill from the gas if there is one, and otherwise the lowest, preferring those without side reactions. Each saddle has a negative curvature in DFT, and was followed down on both sides. A lower path, or another reaction altogether, may exist. Any barrier between the gas and the path's start wasn't searched for in DFT.", "zero_point_terms": "They are harmonic, from the vibrations of 13 atoms at and around the reacting bonds, with all the others held. Each is for r²SCAN+rVV10's own states, and needn't suit a method whose value is between others. None is given for a value whose free molecule isn't wholly among those atoms.", "warnings": "The optimiser's points go through the program's interface for dynamics, which can warn of a trajectory's energy whenever the search jumps to an unrelated structure. A real change of electronic state at a given structure shows against its single point, and is then listed as a doubt."}, "known_errors": ["This sort of step missed our check against measurements. Against 3 measured activation energies of hydrides' and HCl's sticking on Si(001) and Ge(001), with zero-point terms added and the lowest of our mechanisms for each, r²SCAN+rVV10 was off by 0.33 eV on average (98% of their mean size), and too low in each. On the same structures the error was 0.26 eV (77%) in HSE06-D3(BJ), 0.21 eV (62%) in rev-vdW-DF2, 0.19 eV (57%) in RPBE. An apparent activation energy of sticking is only a rough measure of the saddle's energy from the gas.", "In 94 random steps of this kind, a second search with two to four times the tries found a path more than 0.1 eV lower, or one with no barrier, in 6, where barriers averaged 1.0 eV. Six slower ones hadn't ended, and neither search can find a mechanism that wasn't among its routes.", "On our structures, mostly of non-metals, VASP's single points repeated 133 of r²SCAN+rVV10's barriers to 0.008 eV on average (1% of their mean size), and 159 reaction energies to 0.012 eV (1%). A finer k-mesh moved such values by under 0.01 eV on average (under 1%), and by 0.17 eV at most.", "Energies are electronic ones, extrapolated to no smearing, with no zero-point, thermal or entropy terms and no spin–orbit coupling. They hold for this slab and coverage, and the slab's size wasn't varied for this case."], "reacting_bonds": {"site_and_mechanism": "GeH₂C₄H₉ goes to a surface Ge atom and H to the other", "bonds_to_form": ["Ge145–Ge12", "H159–Ge11"], "bonds_to_break": ["Ge145–H159"]}, "outcome": "One saddle was found on the path.", "values": [{"quantity": "barrier", "definition": "The energy of the saddle less that of the adsorbed complex. The path itself starts 0.12 eV above the latter, and no barrier between those two was calculated.", "eV": {"r²SCAN+rVV10": 0.59, "HSE06-D3(BJ)": 0.65, "rev-vdW-DF2": 0.63, "RPBE": 0.57}, "agreement": "The slab's 3 methods with dispersion span 0.06 eV, or 10% of r²SCAN+rVV10's value.", "zero_point_term_to_add_eV": {"r²SCAN+rVV10": -0.04}}, {"quantity": "saddle's energy from the gas", "definition": "The energy of the saddle less that of the reactants apart. It's negative where the saddle lies below the gas's level.", "eV": {"r²SCAN+rVV10": -0.16, "HSE06-D3(BJ)": -0.24, "rev-vdW-DF2": 0.01, "RPBE": 0.76}, "agreement": "The slab's 3 methods with dispersion lie on both sides of zero, and span 0.25 eV, or 156% of r²SCAN+rVV10's value. RPBE, without dispersion, has the opposite sign to r²SCAN+rVV10."}, {"quantity": "reverse barrier", "definition": "The energy of the saddle less that of the path's end.", "eV": {"r²SCAN+rVV10": 1.81, "HSE06-D3(BJ)": 1.87, "rev-vdW-DF2": 1.59, "RPBE": 1.51}, "agreement": "The slab's 3 methods with dispersion span 0.28 eV, or 15% of r²SCAN+rVV10's value.", "zero_point_term_to_add_eV": {"r²SCAN+rVV10": -0.06}}, {"quantity": "largest rise", "definition": "Each method's own largest rise from one state to a later one, between the reactants and the products, among the states that it calculated. In r²SCAN+rVV10 it's from the adsorbed complex to the saddle.", "eV": {"r²SCAN+rVV10": 0.59, "HSE06-D3(BJ)": 0.65, "rev-vdW-DF2": 0.63, "RPBE": 0.76}, "agreement": "The slab's 3 methods with dispersion span 0.06 eV, or 10% of r²SCAN+rVV10's value.", "zero_point_term_to_add_eV": {"r²SCAN+rVV10": -0.04}}, {"quantity": "adsorption energy", "definition": "The energy of the adsorbed complex less that of the reactants apart. It's negative where the gas binds, before it reacts. Only places near the reacting sites were searched.", "eV": {"r²SCAN+rVV10": -0.75, "HSE06-D3(BJ)": -0.89, "rev-vdW-DF2": -0.63, "RPBE": 0.19}, "agreement": "The slab's 3 methods with dispersion agree on the sign, and span 0.26 eV, or 35% of r²SCAN+rVV10's value. RPBE, without dispersion, has the opposite sign to r²SCAN+rVV10."}, {"quantity": "reaction energy", "definition": "The energy of the path's end less that of the reactants apart. It's negative where the step releases energy. The product is the minimum in which this path ends, and may not be the lowest.", "eV": {"r²SCAN+rVV10": -1.97, "HSE06-D3(BJ)": -2.11, "rev-vdW-DF2": -1.58, "RPBE": -0.76}, "agreement": "The slab's 3 methods with dispersion agree on the sign, and span 0.53 eV, or 27% of r²SCAN+rVV10's value. RPBE, without dispersion, has the same sign as r²SCAN+rVV10."}], "rate_constants": {"about": "log₁₀ of rates in s⁻¹ over one saddle at one site, by harmonic transition-state theory. Each takes its method's energies, and r²SCAN+rVV10's quantum vibrations of the atoms that the zero-point terms cover, with those under 50 cm⁻¹ raised to that. The spread is that of the methods with dispersion. It isn't the whole error, since tunnelling, other paths, anharmonic motion and the other atoms' entropy are left out. None is given where a barrier is too low for the theory, or from a molecule that the method binds by under 3kT. They haven't been checked against measurements, and aren't rates of growth or etching.", "tables": [{"of": "From the adsorbed complex over the saddle. The molecule can desorb instead, so this doesn't rank gases by how readily they react.", "rates": [{"celsius": 300, "log10_per_second": {"r²SCAN+rVV10": 7.2, "HSE06-D3(BJ)": 6.8, "rev-vdW-DF2": 6.9, "RPBE": null}, "spread_in_decades": 0.4}, {"celsius": 400, "log10_per_second": {"r²SCAN+rVV10": 8.0, "HSE06-D3(BJ)": 7.6, "rev-vdW-DF2": 7.6, "RPBE": null}, "spread_in_decades": 0.4}, {"celsius": 500, "log10_per_second": {"r²SCAN+rVV10": 8.5, "HSE06-D3(BJ)": 8.2, "rev-vdW-DF2": 8.2, "RPBE": null}, "spread_in_decades": 0.3}]}, {"of": "Backwards from the path's end over the saddle.", "rates": [{"celsius": 300, "log10_per_second": {"r²SCAN+rVV10": -2.5, "HSE06-D3(BJ)": -3.0, "rev-vdW-DF2": -0.5, "RPBE": 0.1}, "spread_in_decades": 2.5}, {"celsius": 400, "log10_per_second": {"r²SCAN+rVV10": -0.2, "HSE06-D3(BJ)": -0.6, "rev-vdW-DF2": 1.5, "RPBE": 2.0}, "spread_in_decades": 2.1}, {"celsius": 500, "log10_per_second": {"r²SCAN+rVV10": 1.5, "HSE06-D3(BJ)": 1.1, "rev-vdW-DF2": 3.0, "RPBE": 3.5}, "spread_in_decades": 1.9}]}]}, "states": {"about": "All of these are r²SCAN+rVV10's, unless a key names another method. An atom's number is its place in the cell, and a bonded neighbour is any atom within about 1.3 times the sum of the covalent radii, which at a saddle can be a mere contact. Energies count from the surface before the step, with any arriving gas far away. An imaginary wavenumber is from DFT's curvature along a direction that the optimiser's model gave, so its size is a lower limit. Stiff vibrations are the harmonic ones above 1300 cm⁻¹, of the atoms around the reacting bonds alone. Bader's charges are left out where their basins were doubtful, and on a slab with covalent bonds between like atoms, where their signs can mislead. Löwdin's are on another scale, and are too positive by the electrons that their orbitals miss, as their mean shows. A slab's gap and edges are those of the whole thin slab at its k-points, surface states and underside included, so they aren't the material's own. Those points omit Γ, so they can overstate even the slab's gap, and serve only to compare states. Where a molecule has no bound empty level, its LUMO is a state of its box. The dipole is the whole cell's, and is positive where its positive end is on top.", "in_order": [{"state": "the surface before the step", "is": "a minimum", "bonded_neighbours_Å": {"Ge11": "Ge27 2.44, Ge23 2.44, Ge12 2.53", "Ge12": "Ge24 2.53, Ge28 2.53, Ge11 2.53"}, "loewdin_charges_e": {"Ge11": 0.2, "Ge12": -0.09, "mean of all atoms": 0.03}, "gap_eV": {"r²SCAN+rVV10": 0.72, "HSE06-D3(BJ)": 1.07}, "band_edges_from_the_vacuum_eV": {"r²SCAN+rVV10": {"highest_filled": -5.14, "lowest_empty": -4.41}, "HSE06-D3(BJ)": {"highest_filled": -5.23, "lowest_empty": -4.15}}, "dipole_e_Å": -0.1}, {"state": "the arriving gas", "is": "a molecule of GeC₄H₁₂", "lengths_Å": {"Ge145–H159": 1.53}, "stiff_vibrations_per_cm": [1446, 2127, 2136, 2138, 3015, 3064], "bonded_neighbours_Å": {"Ge145": "H161 1.53, H159 1.53, H160 1.53, C146 1.96", "H159": "Ge145 1.53"}, "loewdin_charges_e": {"Ge145": 0.52, "H159": -0.05, "mean of all atoms": 0.03}, "homo_lumo_gap_eV": {"r²SCAN+rVV10": 7.05, "HSE06-D3(BJ)": 7.29}}, {"state": "the adsorbed complex", "is": "a minimum off the path, the lowest that was found with the gas whole, which may lie at another site", "energy_eV": -0.75, "lengths_Å": {"Ge145–H159": 1.6, "H159–Ge11": 1.88, "Ge145–Ge11": 3.31}, "stiff_vibrations_per_cm": [1429, 1746, 2141, 2162, 3011, 3060], "bonded_neighbours_Å": {"Ge11": "H159 1.88, Ge23 2.46, Ge27 2.47, Ge12 2.57", "Ge145": "H161 1.52, H160 1.52, H159 1.60, C146 1.95", "H159": "Ge145 1.60, Ge11 1.88"}, "loewdin_charges_e": {"Ge11": 0.17, "Ge145": 0.62, "H159": -0.07, "mean of all atoms": 0.03}, "gap_eV": {"r²SCAN+rVV10": 0.75, "HSE06-D3(BJ)": 1.1}, "dipole_e_Å": 0.35}, {"state": "the path's start", "is": "a minimum", "energy_eV": -0.64, "lengths_Å": {"Ge145–Ge12": 4.09, "H159–Ge11": 1.86, "Ge145–H159": 1.6}}, {"state": "the saddle", "is": "a saddle", "energy_eV": -0.16, "lengths_Å": {"Ge145–Ge12": 2.92, "H159–Ge11": 1.67, "Ge145–H159": 1.86}, "angles_deg": {"H159–Ge145–Ge12": 72, "Ge145–H159–Ge11": 130}, "imaginary_wavenumber_per_cm": 207, "stiff_vibrations_per_cm": [1426, 1534, 2039, 2101, 2987, 3050], "bonded_neighbours_Å": {"Ge11": "H159 1.67, Ge27 2.46, Ge23 2.46, Ge12 2.52", "Ge12": "Ge28 2.49, Ge24 2.49, Ge11 2.52, Ge145 2.92", "Ge145": "H160 1.53, H161 1.55, H159 1.86, C146 1.96, Ge12 2.92", "H159": "Ge11 1.67, Ge145 1.86"}, "loewdin_charges_e": {"Ge11": 0.12, "Ge12": -0.14, "Ge145": 0.58, "H159": -0.05, "mean of all atoms": 0.03}, "gap_eV": {"r²SCAN+rVV10": 0.77, "HSE06-D3(BJ)": 1.12}, "dipole_e_Å": 0.26}, {"state": "the path's end", "is": "a minimum", "energy_eV": -1.97, "lengths_Å": {"Ge145–Ge12": 2.42, "H159–Ge11": 1.54, "Ge145–H159": 3.98}, "stiff_vibrations_per_cm": [1441, 2037, 2092, 2109, 3006, 3055], "bonded_neighbours_Å": {"Ge11": "H159 1.54, Ge27 2.46, Ge23 2.46, Ge12 2.50", "Ge12": "Ge145 2.42, Ge24 2.46, Ge28 2.46, Ge11 2.50", "Ge145": "H161 1.53, H160 1.53, C146 1.96, Ge12 2.42", "H159": "Ge11 1.54"}, "loewdin_charges_e": {"Ge11": 0.08, "Ge12": 0.01, "Ge145": 0.44, "H159": -0.02, "mean of all atoms": 0.03}, "gap_eV": {"r²SCAN+rVV10": 0.74, "HSE06-D3(BJ)": 1.09}, "dipole_e_Å": 0.09}]}, "structures": {"about": "Positions in Å of the reacting groups and the atoms that hold them, with the vacuum along +z. The slab is periodic in its plane, so two bonded atoms may be printed a cell apart. The minima and saddles are r²SCAN+rVV10's.", "the path's start": "Ge11 8.93 8.01 15.02; Ge12 11.40 7.98 15.75; Ge23 8.10 5.87 14.11; Ge24 11.90 6.13 14.11; Ge27 8.10 10.13 14.09; Ge28 11.90 9.86 14.13; Ge145 8.13 7.88 18.21; C146 8.64 9.58 19.02; C147 10.07 10.07 18.76; C148 10.22 11.50 19.26; H149 11.23 11.87 19.07; H150 9.51 12.17 18.77; H151 10.05 11.55 20.34; C152 11.10 9.15 19.41; H153 12.11 9.51 19.20; H154 10.97 9.14 20.49; H155 11.04 8.13 19.04; H156 10.24 10.07 17.67; H157 7.91 10.31 18.64; H158 8.46 9.47 20.09; H159 8.01 8.13 16.64; H160 9.10 6.73 18.37; H161 6.71 7.45 18.57", "the saddle": "Ge11 8.81 8.00 15.09; Ge12 11.29 8.01 15.55; Ge23 8.09 5.86 14.11; Ge24 11.91 6.08 14.10; Ge27 8.09 10.13 14.11; Ge28 11.91 9.91 14.07; Ge145 9.87 8.09 18.11; C146 10.58 9.85 18.60; C147 11.99 10.24 18.17; C148 12.28 11.69 18.56; H149 13.26 11.99 18.20; H150 11.53 12.37 18.13; H151 12.26 11.81 19.64; C152 13.04 9.29 18.74; H153 14.04 9.58 18.42; H154 13.02 9.31 19.84; H155 12.87 8.26 18.42; H156 12.04 10.17 17.08; H157 9.84 10.57 18.25; H158 10.50 9.84 19.70; H159 8.61 8.01 16.74; H160 10.64 6.81 18.42; H161 8.55 7.97 18.89", "the path's end": "Ge11 8.69 8.00 15.28; Ge12 11.19 7.98 15.35; Ge23 8.12 5.91 14.12; Ge24 11.89 6.02 14.05; Ge27 8.12 10.09 14.12; Ge28 11.89 9.95 14.06; Ge145 12.11 7.96 17.59; C146 12.25 9.81 18.23; C147 13.50 10.56 17.76; C148 13.33 12.06 17.96; H149 14.21 12.61 17.61; H150 12.45 12.44 17.43; H151 13.19 12.29 19.02; C152 14.75 10.06 18.48; H153 15.64 10.59 18.13; H154 14.66 10.23 19.55; H155 14.91 8.99 18.32; H156 13.63 10.38 16.68; H157 11.34 10.32 17.89; H158 12.21 9.80 19.33; H159 8.22 8.00 16.75; H160 13.48 7.27 17.54; H161 11.19 7.13 18.48"}, "run_times": ["relaxations with the learned potential PET-MAD and D3(BJ) (144 atoms): 27 s on 8 vCPUs (AMD EPYC).", "r²SCAN+rVV10 relaxation in our DFT code, with the learned potential PET-MAD choosing the steps, 5 runs (144 to 161 atoms): 70 to 756 s each on 16 vCPUs (AMD EPYC, Intel Xeon).", "r²SCAN+rVV10 single point in our DFT code, with a search for lower electronic states, 8 runs (144 to 161 atoms): 153 to 869 s each on 16 vCPUs (AMD EPYC, Intel Xeon).", "search for the step's paths with the learned potential PET-MAD and D3(BJ), 2 runs (161 to 175 atoms): 2,669 to 6,225 s each on 16 vCPUs (AMD EPYC, Intel Xeon).", "r²SCAN+rVV10 relaxation of a molecule in our DFT code, with the learned potential PET-MAD choosing the steps (17 atoms): 28 s on 8 vCPUs (AMD EPYC).", "r²SCAN+rVV10 single point of a molecule in our DFT code, with a search for lower electronic states (17 atoms): 31 s on 8 vCPUs (AMD EPYC).", "r²SCAN+rVV10 search for saddles and their ends in our DFT code, with the learned potential PET-MAD choosing the steps (161 atoms): 2,858 s on 16 vCPUs (AMD EPYC).", "rev-vdW-DF2 single point of a molecule in our DFT code, with a search for lower electronic states (17 atoms): 20 s on 8 vCPUs (AMD EPYC).", "RPBE single point of a molecule in our DFT code, with a search for lower electronic states (17 atoms): 12 s on 8 vCPUs (AMD EPYC).", "HSE06-D3(BJ) single point of a molecule in our DFT code, with a search for lower electronic states (17 atoms): 27 s on 8 vCPUs (AMD EPYC).", "rev-vdW-DF2 single point in our DFT code, with a search for lower electronic states (144 atoms): 159 s on 16 vCPUs (AMD EPYC).", "RPBE single point in our DFT code, with a search for lower electronic states (144 atoms): 130 s on 16 vCPUs (AMD EPYC).", "HSE06-D3(BJ) single point in our DFT code, with a search for lower electronic states (144 atoms): 44 s on one H200.", "rev-vdW-DF2 single points on 3 structures in our DFT code, with a search for lower electronic states (161 atoms): 512 s on 16 vCPUs (AMD EPYC).", "RPBE single points on 3 structures in our DFT code, with a search for lower electronic states (161 atoms): 664 s on 16 vCPUs (AMD EPYC).", "HSE06-D3(BJ) single points on 3 structures in our DFT code, with a search for lower electronic states (161 atoms): 136 s on one H100.", "r²SCAN+rVV10 force constants by finite differences in our DFT code, 4 runs (144 to 161 atoms): 1,263 to 8,431 s each on 16 vCPUs (AMD EPYC, Intel Xeon).", "r²SCAN+rVV10 force constants by finite differences in our DFT code (17 atoms): 189 s on 8 vCPUs (AMD EPYC)."]}